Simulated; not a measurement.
{"formula": "CsCrP2O7", "space_group": "P2_1/c", "property": "lattice thermal conductivity", "of": {"temperature_K": 300}, "method": {"name": "the phonons' Boltzmann equation with three-phonon, four-phonon and isotope scattering but none by spins, and wave-like tunnelling between branches, on forces from r²SCAN+U", "program": "The DFT code, phono3py 4.13 and FourPhonon 1.3, with our own scripts for the force constants", "known_error": "In our test of r²SCAN near 300 K on 44 crystals that are bonded in three dimensions, it lay typically 13% above single crystals' measured values and 50% above polycrystals', and one in ten was off by a factor of 2. None of those was a metal or a magnet, or held hydrogen."}, "notes": ["The crystal is taken as perfectly ordered, and any mixing of its elements on one kind of site, as in a solid solution, would usually lower the conductivity, and greatly if their masses differ widely.", "The conductivity is a mean over directions, for the perfect lattice as it is at 0 K, whether or not that survives to this temperature.", "The force constants were fitted to the forces in 70 randomly displaced supercells, with Born charges found by perturbation theory with PBEsol+U, on the crystal as relaxed in that, with a U of 2.8 eV on Cr.", "The forces are those of the antiferromagnetic state that was calculated, at 0 K. Heat that the spins carry is left out, and so is their scattering of phonons. That scattering would lower the lattice's part, above all where the spins are disordered. In our test at 300 K, MnF₂, MnO and MnTe, and NiO and Fe₂O₃ with a U, came out at 0.7 to 1.4 times their measured conductivities, but Cr₂O₃ at 3.4 times.", "The strongest bonds set the cubic forces' share, which says little of a loosely held atom.", "The carriers' medians are weighted by the heat that each mode carries, and that of the free path needn't be the product of the other two. These medians follow whichever modes still carry the heat, so more scattering can raise them.", "Branches are counted from the lowest at each wavevector.", "The phonons' mesh has 125 wavevectors, and a listed mode's share of the heat is that of all its equivalent wavevectors together. The modes nearest Γ also stand for the longer waves that the mesh misses, so their shares, and those of the lowest frequencies, depend on the mesh.", "Tunnelling between branches is in the conductivity, and is left out of the shares of the heat and of the medians.", "The heat capacity and the diffusivity too are the vibrations' alone.", "Wavevectors q are in the reciprocal axes of the conventional cell.", "The remaining notes are on the crystal's structure and ground state.", "In our tests on oxides, the gap in r²SCAN with a U missed measured ones by 0.5 eV on average, and was about as often too wide as too narrow.", "r²SCAN+U can choose the wrong magnetic order, or give one to a crystal that really has none."], "values": {"conductivity_W_per_m_K": 1.7, "conductivity_by_axis_W_per_m_K": {"a": 1.6, "b": 1.6, "c": 1.8}, "isotopically_pure_conductivity_W_per_m_K": 1.7, "conductivity_in_100_nm_grains_W_per_m_K": 1.4, "conductivity_by_axis_within_one_100_nm_grain_W_per_m_K": {"a": 1.4, "b": 1.3, "c": 1.6}, "frequency_below_which_heat_is_carried_in_100_nm_grains_cm-1": {"50%": 85, "90%": 350}, "percent_of_heat_by_the_lowest_three_branches_in_100_nm_grains": 30, "lattice_thermal_diffusivity_mm2_per_s": 0.85, "isochoric_heat_capacity_MJ_per_m3_K": 1.96, "heat_carriers": {"median_free_path_nm": 5.8, "median_speed_km_per_s": 1.9, "median_lifetime_ps": 4.9, "percent_of_heat_capacity_that_carries_half_the_heat": 1.6}, "frequency_below_which_heat_is_carried_cm-1": {"50%": 62, "90%": 325}, "percent_of_heat_by_frequency_cm-1": {"0 to 50": 42, "50 to 100": 20, "100 to 150": 12, "150 to 200": 8, "200 to 250": 3, "250 to 300": 3, "300 to 350": 5, "350 to 400": 3, "400 to 450": 1, "over 450": 5}, "percent_of_heat_by_branch": {"1": 17, "2": 18, "3": 6, "4": 0, "5": 4, "6": 3, "7 to 132": 51}, "modes_that_carry_the_most_heat": [{"branch": 2, "at": "q = (0, 1/5, 0)", "equivalent_wavevectors": 2, "frequency_cm-1": 27, "speed_km_per_s": 3.5, "lifetime_ps": 38, "percent_of_heat": 5.8}, {"branch": 3, "at": "q = (0, 1/5, 0)", "equivalent_wavevectors": 2, "frequency_cm-1": 35, "speed_km_per_s": 4.1, "lifetime_ps": 24, "percent_of_heat": 5.0}, {"branch": 1, "at": "q = (0, 1/5, 0)", "equivalent_wavevectors": 2, "frequency_cm-1": 20, "speed_km_per_s": 2.9, "lifetime_ps": 31, "percent_of_heat": 3.2}, {"branch": 2, "at": "q = (1/5, 0, 0)", "equivalent_wavevectors": 2, "frequency_cm-1": 35, "speed_km_per_s": 3.1, "lifetime_ps": 19, "percent_of_heat": 3.1}, {"branch": 1, "at": "q = (1/5, 1/5, 0)", "equivalent_wavevectors": 4, "frequency_cm-1": 32, "speed_km_per_s": 2.3, "lifetime_ps": 20, "percent_of_heat": 2.9}, {"branch": 2, "at": "q = (0, 0, 1/5)", "equivalent_wavevectors": 2, "frequency_cm-1": 26, "speed_km_per_s": 2.8, "lifetime_ps": 21, "percent_of_heat": 2.7}, {"branch": 1, "at": "q = (0, 0, 1/5)", "equivalent_wavevectors": 2, "frequency_cm-1": 25, "speed_km_per_s": 2.8, "lifetime_ps": 18, "percent_of_heat": 2.3}, {"branch": 1, "at": "q = (1/5, 0, 0)", "equivalent_wavevectors": 2, "frequency_cm-1": 29, "speed_km_per_s": 2.6, "lifetime_ps": 18, "percent_of_heat": 2.1}], "heat_capacity_weighted_anharmonic_linewidth_percent_of_frequency": 2.1, "cubic_forces_at_classical_thermal_displacements_percent_of_harmonic": 13, "four_phonon_percent_of_heat_carrying_phonons_scattering": 13, "tunnelling_percent_of_conductivity": 23}, "structure": {"cell": {"a": 7.689, "b": 9.898, "c": 8.348, "beta": 104.98}, "sites": [["Cs", "4e", 0.197, 0.2049, 0.04], ["Cr", "4e", 0.2407, 0.6016, 0.2592], ["P", "4e", 0.1292, 0.5947, 0.8335], ["P", "4e", 0.4232, 0.6264, 0.6827], ["O", "4e", 0.0173, 0.0031, 0.7673], ["O", "4e", 0.0935, 0.738, 0.7652], ["O", "4e", 0.1548, 0.5846, 0.0172], ["O", "4e", 0.3151, 0.5459, 0.7964], ["O", "4e", 0.318, 0.6022, 0.5059], ["O", "4e", 0.3889, 0.0668, 0.7698], ["O", "4e", 0.434, 0.7255, 0.2361]], "relaxed_in": "r²SCAN+U (U = 1 eV on Cr)", "starting_structure": "a calculated one from the Materials Project"}, "ground_state": {"method": "r²SCAN+U", "program": "dft", "energy_above_hull_meV_per_atom": 0, "magnetic_order": "antiferromagnetic"}, "notes_on_the_results": {"notes": ["The conductivity would be 13% higher without four-phonon scattering, and unchanged in the relaxation-time approximation.", "Our own correction for the longest sound waves, which phono3py's mesh samples poorly, gives 11% of the conductivity.", "The grains' walls are taken to scatter every phonon. The conductivity in grains includes 0.39 W/(m K) of tunnelling, which was calculated again with the walls' scattering added to the modes' widths. The values by axis within one grain include tunnelling.", "Tunnelling isn't calculated again for the mean values without four-phonon scattering and with one isotope of each element, but is held at 0.38 W/(m K).", "By the fitted force constants, the lowest optical mode at Γ is 44 cm⁻¹, with 97% of its kinetic energy on Cs; and the lowest mode of the waves that double the cell, at q = (1/2, 0, 0), is 41 cm⁻¹, with 95% of its kinetic energy on Cs. A mode can be low because its atoms are heavy, so these shares needn't show which atom is held most loosely.", "A separate calculation of its harmonic spectrum, by frozen waves, found no imaginary mode at its own wavevectors."]}, "run_times": {"this_property": ["Drawing of randomly displaced supercells: 5 s on 4 vCPUs (AMD EPYC).", "r²SCAN+U single point, 74 runs (spin-polarised): from 20 s (132 atoms, 1 k-point) to 4.0 min (220 atoms, 4 k-points) on 16 vCPUs, summing to 87 min.", "PBEsol+U single point, 2 runs (44 atoms, spin-polarised): 24 s (16 k-points) and 40 s (72 k-points) on 16 vCPUs.", "PBEsol+U relaxation (44 atoms, 16 k-points, spin-polarised, 6 steps): 50 s on 16 vCPUs (Intel Xeon).", "PBEsol+U single point with band energies, 3 runs (44 atoms, 72 k-points, spin-polarised): from 1.7 min (bands at 43 k-points) to 3.2 min (bands at 69 k-points) on 16 vCPUs (Intel Xeon), summing to 7.0 min.", "PBEsol+U DFPT permittivity and Born charges with their ground state (44 atoms, 36 k-points, further k-points of its own for the field's response, spin-polarised): 3.5 min on 16 vCPUs (Intel Xeon).", "phono3py and FourPhonon, phonon Boltzmann transport with three-phonon scattering and randomly sampled four-phonon processes, after a fit of force constants to given forces (44 atoms, 125 three-phonon q-points): 15 min on 16 vCPUs (AMD EPYC).", "Together these used 30 vCPU-hours."]}}